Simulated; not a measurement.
{"formula": "Th2RuSe", "space_group": "R-3m", "property": "relaxed structure and formation energy", "method": {"name": "r²SCAN+rVV10", "program": "our DFT code"}, "notes": ["A learned potential took the relaxation's first steps, and DFT finished it. No distortion of lower symmetry was looked for, except any that an order of spins or orbitals brings, so the crystal may be unstable against one.", "The values with spin–orbit coupling rest on a further run, with no atom moved. All the others leave it out. In our tests on ThN and ThTe, the coupling raised the formation energy by 0.01 eV per atom in our DFT code, but by 0.06 and 0.03 in VASP.", "The hull is built from a list of measured and predicted phases of these elements, in the same method. Most of those were relaxed by a learned potential and then loosely by DFT, which in a few left the potential's cell as it was.", "In our tests the cohesive energies of 22 transition metals missed by 0.4 eV per atom on average, and a compound carries its elements' errors in proportion.", "In our tests the cohesive energies of Th to Cm missed by up to 1 eV per atom.", "The states at the Fermi level are averaged over about 0.1 eV.", "The formation energy is relative to fcc Th, hcp Ru and trigonal Se.", "Our list of phases has no other structure of this formula, so none was compared.", "Thorium has no stable isotope, so this crystal is radioactive."], "structure": {"cell": {"a": 4.067, "c": 22.061}, "sites": [["Th", "6c", 0, 0, 0.2624], ["Ru", "3a", 0, 0, 0], ["Se", "3b", 0, 0, 0.5]], "relaxed_in": "r²SCAN+rVV10", "before_relaxation": {"source": "a calculated one from the Alexandria database", "space_group": "R-3m", "cell": {"a": 4.092, "c": 22.151}, "sites": [["Th", "6c", 0, 0, 0.2622], ["Ru", "3a", 0, 0, 0], ["Se", "3b", 0, 0, 0.5]]}}, "values": {"formation_energy_eV_per_atom": -1.185, "energy_above_hull_meV_per_atom": 0, "cohesive_energy_eV_per_atom": 6.71, "band_gap_eV": 0.0, "states_at_fermi_level_per_eV_per_atom": 0.27, "unenhanced_sommerfeld_coefficient_mJ_per_K2_per_mol_of_atoms": 0.65, "density_g_per_cm3": 10.16, "volume_Å3_per_atom": 26.33, "magnetic_order": "none", "formation_energy_with_spin_orbit_eV_per_atom": -1.182, "band_gap_with_spin_orbit_eV": 0.0, "states_at_fermi_level_with_spin_orbit_per_eV_per_atom": 0.27, "dimensions_of_bonding": 3, "is_polar": false, "nearest_neighbours_Å": {"Th–Ru": 2.82, "Th–Se": 3.16}, "neighbours": {"Th": "3 Ru at 2.82 Å and 3 Se at 3.16 Å", "Ru": "6 Th at 2.82 Å [octahedron]", "Se": "6 Th at 3.16 Å [SeTh₆ octahedron, angles 80 to 100°]"}, "shortest_distances_of_other_pairs_Å": {"Th–Th": 3.91}, "lowest_mixture_of_other_formulas": [{"formula": "Th3RuSe2", "space_group": "C2/m", "share_of_atoms": 0.75, "formation_energy_eV_per_atom": -1.387, "structure_is_from": "Alexandria"}, {"formula": "ThRu", "space_group": "Cmcm", "share_of_atoms": 0.25, "formation_energy_eV_per_atom": -0.522, "structure_is_from": "the Materials Project"}], "energy_above_that_mixture_meV_per_atom": -15}, "notes_on_the_results": {"notes": ["Through its 3 Se, Th shares edges with 3 Th, and corners with 9 Th (Th–Se–Th 80 to 180°). That count leaves out Ru.", "The relaxed crystal is itself among the listed phases, one from Alexandria.", "No lower state came from starting with parallel spins.", "It has no gap, as the valence and conduction bands overlap, by at least 0.64 eV.", "With spin–orbit coupling it has no gap, as the valence and conduction bands overlap by at least 0.60 eV. Without it there is none, as they overlap by at least 0.64 eV. The two overlaps come from different k-points, so a change in them needn't all be the coupling's."], "on_the_method": {"known_error": "On compounds with a large volume per atom in our tests, it missed measured formation enthalpies by 0.06 eV per atom and volumes by 1.7% on average. Its competing phases and elements may have used any of our builds. Put on one zero, their energies agreed within 0.13 meV per atom in nine of ten, but about one magnetic run in fifty ended in another state."}}, "run_times": {"relaxation_and_ground_state": ["The learned potential PET-MAD, first guess at the structure, which DFT may not use (4 atoms): 16 s on 4 vCPUs (AMD EPYC).", "Our DFT code, r²SCAN+rVV10 single point, 4 runs (4 atoms): from 4 s (100 k-points, spin-polarised) to 5 s (392 k-points, spin-polarised, light settings) on 4 vCPUs (AMD EPYC), summing to 18 s.", "Our DFT code, r²SCAN+rVV10 relaxation (4 atoms, 392 k-points, 6 steps): 10 s on 4 vCPUs (AMD EPYC).", "Our DFT code, r²SCAN+rVV10 relaxation (4 atoms, 2,048 k-points, 4 steps): 25 s on 16 vCPUs (Intel Xeon).", "Our DFT code, r²SCAN+rVV10 single point with band energies, 3 runs (4 atoms, 500 k-points): from 4 s (bands at 22 k-points) to 7 s (bands at 213 k-points) on 4 vCPUs (AMD EPYC), summing to 15 s.", "Our DFT code, r²SCAN+rVV10 single point with band energies (4 atoms, 500 k-points, bands at 741 k-points): 12 s on 16 vCPUs (Intel Xeon).", "Our DFT code, r²SCAN+rVV10 single point with density of states (4 atoms, 1,372 k-points): 9 s on 4 vCPUs (AMD EPYC).", "Our DFT code, r²SCAN+rVV10+SOC single point with density of states (4 atoms, 1,372 k-points): 32 s on 16 vCPUs (Intel Xeon).", "Our DFT code, r²SCAN+rVV10+SOC single point with band energies (4 atoms, 1,372 k-points, bands at 12 k-points): 14 s on 16 vCPUs (Intel Xeon).", "Together these used 27 vCPU-minutes."]}}